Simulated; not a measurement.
{"formula": "Li2PbTcCl8", "space_group": "P-1", "property": "Bader charges", "method": {"name": "r²SCAN+rVV10, with Bader's analysis of the density", "program": "our DFT code", "known_error": "In our tests on over 100 crystals, our DFT code's and VASP's mean charges of an element differed by 0.01 e in the median, and by about 0.3 e at most, in perchlorates, where our DFT code's match a calculation with all the electrons."}, "notes": ["Sites are numbered by element in the order of the structure's list, and are given only where an element's atoms differ by 0.05 e or more.", "A Bader charge is not an oxidation state: in a salt it's usually smaller, and in an alloy it also counts how the atoms share the space.", "Our own script averages the atoms' charges, and gives any maximum of the density on a bond between two like atoms of a non-metal or metalloid to those atoms.", "The values leave out spin–orbit coupling.", "The remaining notes are on the crystal's structure and ground state.", "Without a U, the gap in r²SCAN+rVV10 of a compound with moments on an open d shell can be several times too narrow.", "r²SCAN+rVV10 can choose the wrong magnetic order, or give one to a crystal that really has none."], "structure": {"cell": {"a": 6.202, "b": 6.342, "c": 8.082, "alpha": 68.14, "beta": 89.5, "gamma": 80.07}, "sites": [["Li", "2i", 0.4699, 0.3246, 0.1939], ["Pb", "1a", 0, 0, 0], ["Tc", "1b", 0, 0, 0.5], ["Cl", "2i", 0.0818, 0.2702, 0.218], ["Cl", "2i", 0.1422, 0.2128, 0.6439], ["Cl", "2i", 0.3457, 0.7706, 0.5236], ["Cl", "2i", 0.4261, 0.7278, 0.0691]], "relaxed_in": "r²SCAN+rVV10", "starting_structure": "a calculated one from the Alexandria database"}, "values": {"mean_charges_e": {"Li": 0.9, "Pb": 1.37, "Tc": 1.72, "Cl": -0.61}, "charges_of_unlike_sites_e": {"Cl1": -0.59, "Cl2": -0.51, "Cl3": -0.56, "Cl4": -0.79}, "mean_basin_volumes_Å3": {"Li": 3.8, "Pb": 24.5, "Tc": 12.4, "Cl": 30.7}}, "ground_state": {"method": "r²SCAN+rVV10", "program": "our DFT code", "energy_above_hull_meV_per_atom": 65, "magnetic_order": "antiferromagnetic"}, "run_times": {"this_property": ["Our DFT code, r²SCAN+rVV10 single point with Bader charges (24 atoms, 72 k-points, spin-polarised): 74 s on 16 vCPUs (Intel Xeon)."]}}